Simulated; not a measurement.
{"formula": "CsK2TeCl", "space_group": "Cmcm", "property": "spin–orbit splittings at the band edges", "method": {"name": "r²SCAN with spin–orbit coupling", "program": "dft", "known_error": "In our tests on 11 semiconductors with no atom heavier than tellurium, r²SCAN's split-off energies were typically 5% under the measured ones (in Carrier and Wei, arXiv:cond-mat/0403409), while its gaps are usually too narrow, and its spin splittings have had only one test against measurement (Sakano et al., arXiv:1205.3005)."}, "notes": ["The bands, and so the gap, were made self-consistent with spin–orbit coupling, with no atom moved.", "The crystal has an inversion, which with time reversal keeps every level twofold, so no band's spins are split.", "Coordinates of k are in the reciprocal axes of the conventional cell.", "The remaining notes are on the crystal's structure and ground state.", "The gap in r²SCAN+rVV10 is typically 20 to 30% too narrow, by our tests."], "structure": {"cell": {"a": 5.019, "b": 16.934, "c": 10.118}, "sites": [["Cs", "4c", 0, 0.4422, 0.25], ["K", "8f", 0, 0.1716, 0.0651], ["Te", "4c", 0, 0.7541, 0.25], ["Cl", "4a", 0, 0, 0]], "relaxed_in": "r²SCAN+rVV10", "starting_structure": "a calculated one from the Alexandria database"}, "values": {"r²SCAN_gap_without_the_coupling_eV": 2.3, "r²SCAN_gap_with_the_coupling_eV": 2.22, "valence_top_at": "zone-boundary point k = (0, 1, 0)", "conduction_bottom_at": "Γ", "valence_spin_splitting_meV": 0, "valence_spin_splitting_coefficient_α_eV_Å": 0, "conduction_spin_splitting_meV": 0, "conduction_spin_splitting_coefficient_α_eV_Å": 0}, "ground_state": {"method": "r²SCAN+rVV10", "program": "dft", "energy_above_hull_meV_per_atom": 74, "magnetic_order": "none"}, "notes_on_the_results": {"notes": ["Without the coupling, neither edge is a threefold level that lies clear of the other bands, so no split-off energy is given."]}, "run_times": {"this_property": ["r²SCAN single point, 2 runs (10 atoms): 13 s (24 k-points) and 22 s (96 k-points) on 4 vCPUs (Intel Xeon).", "r²SCAN single point with band energies, 2 runs (10 atoms, 24 k-points): 16 s (bands at 8 k-points) and 34 s (bands at 49 k-points) on 4 vCPUs (Intel Xeon).", "r²SCAN+SOC single point with band energies (10 atoms, 24 k-points, with a search for the band edges over many further k-points): 35 s on 16 vCPUs (Intel Xeon).", "Together these used 15 vCPU-minutes."]}}